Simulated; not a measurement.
{"formula": "KAgYBr5", "space_group": "C2/c", "property": "orbital make-up of the electronic states", "method": {"name": "r²SCAN+rVV10, with Löwdin's projections of the states", "program": "our DFT code", "known_error": "In our tests on 61 crystals, our DFT code and VASP agreed within 0.05 eV on a centre and 1 point on a share nine times in ten, but another choice of orbitals often changes a share by 10 to 60% of itself, and typically moves a centre by 0.1 eV, or by 0.3 for an early metal's d and 0.7 for a metal's p."}, "notes": ["Our DFT code projects the states on free atoms' orbitals, made orthogonal by Löwdin's method, and our own script averages over energy, so counts and shares are approximate.", "A shell's centre is the mean energy of the middle 80% of its filled states, over all its element's atoms, and its marks are the means around their 10% and 90% points. Its count includes its share of the bonds, so a formally empty shell has one too.", "Energies are from the valence-band top, and states are counted down to −12 eV, or −17 for K 3p, Y 4d and Br 4p. A shell may have gaps between its marks, so its centre is a mean and needn't be a level. Weight in a distant band can pull a mark far out, and the centre too.", "The shares of the highest filled and the lowest empty state are means over any states that are degenerate with them. Those within 0.3 eV can differ, since a flatter band nearby can outweigh that state.", "The rest of the states lies in shells that aren't named, such as most elements' outer s, or in no orbital, as between the atoms. Most metals' empty p shells aren't projected on, so their neighbours' counts and shares take in part of that weight.", "The d shell of Y is wide enough to take in part of the neighbours' states, so its weight in the filled states can be too high.", "These states are calculated without spin–orbit coupling, which would split Br 4p.", "The remaining notes are on the crystal's structure and ground state.", "r²SCAN+rVV10 puts Cu's and Ag's filled d levels too high, so such a compound's gap is typically 1 to 2 eV too narrow, and can close."], "values": {"filled_shells": {"K 3p": {"electrons_per_atom": 6.0, "centre_eV": -12.53, "lower_mark_eV": -12.6, "upper_mark_eV": -12.5}, "Ag 4d": {"electrons_per_atom": 9.9, "centre_eV": -1.86, "lower_mark_eV": -3.1, "upper_mark_eV": -0.4}, "Y 4d": {"electrons_per_atom": 1.7, "centre_eV": null, "lower_mark_eV": null, "upper_mark_eV": -1.1}, "Br 4p": {"electrons_per_atom": 5.5, "centre_eV": -1.94, "lower_mark_eV": -3.2, "upper_mark_eV": -0.6}}, "shares_within_0.3_eV_of_the_valence_band_top_percent": {"Br 4p": 63, "Ag 4d": 34, "Y 4d": 1, "the rest": 2}, "shares_within_0.3_eV_of_the_conduction_band_bottom_percent": {"Y 4d": 76, "Br 4p": 5, "the rest": 19}, "shares_of_the_highest_filled_state_percent": {"Br 4p": 67, "Ag 4d": 31, "the rest": 1}, "shares_of_the_lowest_empty_state_percent": {"Y 4d": 59, "Br 4p": 2, "the rest": 39}}, "structure": {"cell": {"a": 8.807, "b": 12.475, "c": 10.12, "beta": 107.86}, "sites": [["K", "4e", 0, 0.3718, 0.25], ["Ag", "4e", 0, 0.6707, 0.25], ["Y", "4a", 0, 0, 0], ["Br", "4e", 0, 0.0983, 0.25], ["Br", "8f", 0.1342, 0.1913, 0.6163], ["Br", "8f", 0.1892, 0.4296, 0.9728]], "relaxed_in": "r²SCAN+rVV10", "starting_structure": "a calculated one from the Alexandria database"}, "ground_state": {"method": "r²SCAN+rVV10", "program": "our DFT code", "energy_above_hull_meV_per_atom": 53, "magnetic_order": "none"}, "notes_on_the_results": {"notes": ["Part of Y 4d lies far down, among the s bands, which pull its lower mark down to −13.4 eV, and can pull its centre too, which comes out at −3.47 eV, so neither is given as a value.", "The highest energy at which K 3p holds most of the states is −12.42 eV, and the next band begins 8.60 eV above that."]}, "run_times": {"this_property": ["Our DFT code, r²SCAN+rVV10 single point with density of states (16 atoms, 48 k-points, 384-point k-mesh for the density of states): 1.9 min on 16 vCPUs (Intel Xeon)."]}}